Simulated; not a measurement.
{"formula": "AgP2", "space_group": "P2_1/c", "property": "Bader charges", "method": {"name": "r²SCAN, with Bader's analysis of the density", "program": "our DFT code", "known_error": "In our tests on over 100 crystals, our DFT code's and VASP's mean charges of an element differed by 0.01 e in the median, and by about 0.3 e at most, in perchlorates, where our DFT code's match a calculation with all the electrons."}, "notes": ["Sites are numbered by element in the order of the structure's list, and are given only where an element's atoms differ by 0.05 e or more.", "A Bader charge is not an oxidation state: in a salt it's usually smaller, and in an alloy it also counts how the atoms share the space.", "Our own script averages the atoms' charges, and gives any maximum of the density on a bond between two like atoms of a non-metal or metalloid to those atoms."], "values": {"mean_charges_e": {"Ag": 0.22, "P": -0.11}, "charges_of_unlike_sites_e": {"P1": -0.19, "P2": -0.03}, "mean_basin_volumes_Å3": {"Ag": 20.1, "P": 18.4}}, "structure": {"cell": {"a": 6.21, "b": 5.085, "c": 7.842, "beta": 113.32}, "sites": [["Ag", "4e", 0.1421, 0.0495, 0.4018], ["P", "4e", 0.2761, 0.7297, 0.7001], ["P", "4e", 0.4114, 0.094, 0.0844]], "relaxed_in": "r²SCAN", "starting_structure": "a measured one from the Crystallography Open Database"}, "ground_state": {"method": "r²SCAN", "program": "our DFT code", "energy_above_hull_meV_per_atom": 0, "magnetic_order": "none"}, "notes_on_the_results": {"notes": ["The remaining notes are on the crystal's structure and ground state.", "At its size, the gap in r²SCAN is typically 20 to 40% too narrow, by our tests, and can be under half the real one."]}, "run_times": {"this_property": ["Our DFT code, r²SCAN single point with Bader charges (12 atoms, 200 k-points): 13 s on 4 vCPUs (AMD EPYC)."]}}